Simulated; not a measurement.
{"formula": "MnAu6Al", "space_group": "I4/mmm", "property": "Bader charges", "method": {"name": "r²SCAN, with Bader's analysis of the density", "program": "our DFT code", "known_error": "In our tests on over 100 crystals, our DFT code's and VASP's mean charges of an element differed by 0.01 e in the median, and by about 0.3 e at most, in perchlorates, where our DFT code's match a calculation with all the electrons."}, "notes": ["Sites are numbered by element in the order of the structure's list, and are given only where an element's atoms differ by 0.05 e or more.", "A Bader charge is not an oxidation state: in a salt it's usually smaller, and in an alloy it also counts how the atoms share the space.", "Our own script averages the atoms' charges, and gives any maximum of the density on a bond between two like atoms of a non-metal or metalloid to those atoms.", "Electrons between the atoms, as in an electride, count as an atom's unless the density has a maximum there.", "The values leave out spin–orbit coupling.", "The remaining notes are on the crystal's structure and ground state.", "r²SCAN can give a metal moments that are too large, or that the real one lacks, and can choose the wrong order."], "values": {"mean_charges_e": {"Mn": 1.06, "Au": -0.5, "Al": 1.94}, "charges_of_unlike_sites_e": {"Au1": -0.13, "Au2": -0.68}, "mean_basin_volumes_Å3": {"Mn": 10.4, "Au": 19.6, "Al": 6.6}}, "structure": {"cell": {"a": 4.577, "c": 12.843}, "sites": [["Mn", "2a", 0, 0, 0], ["Au", "4e", 0, 0, 0.2495], ["Au", "8g", 0, 0.5, 0.1146], ["Al", "2b", 0, 0, 0.5]], "relaxed_in": "r²SCAN", "starting_structure": "a calculated one from the Alexandria database"}, "ground_state": {"method": "r²SCAN", "program": "our DFT code", "energy_above_hull_meV_per_atom": 28, "magnetic_order": "ferromagnetic"}, "notes_on_the_results": {"notes": ["The remaining notes are on the crystal's structure and ground state.", "The crystal's relaxation began in space group Fmmm with 8 atoms in the primitive cell, and ended within 0.03 Å of the higher symmetry of space group I4/mmm."]}, "run_times": {"this_property": ["Our DFT code, r²SCAN single point with Bader charges (8 atoms, 784 k-points, spin-polarised): 71 s on 4 vCPUs (AMD EPYC)."]}}